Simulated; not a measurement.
{"property": "core-level binding energies and their shifts (XPS)", "surface": "hydroxylated hexagonal La₂O₃(0001), with 10.0 OH per nm²", "species": "What this step leaves on the surface.", "step": "First ligand exchange, on hydroxylated hexagonal La₂O₃(0001), with 10.0 OH per nm²: Ta(NtBu)(NEt₂)₃ binds at O–H and loses NEt₂ as HNEt₂", "equation": "O–H* + Ta(NtBu)(NEt₂)₃ → O–Ta(NtBu)(NEt₂)₂* + HNEt₂", "notation": "A star marks what is bound to the surface. NtBu is tert-butylimido and NEt₂ is diethylamido.", "molecules": ["Ta(NtBu)(NEt₂)₃, (tert-butylimido)tris(diethylamido)tantalum (TBTDET)", "HNEt₂, diethylamine"], "structure_from": "r²SCAN+rVV10 in our DFT code relaxed it, after a search with a learned potential. In that functional the step's energy is -2.27 eV, where a negative one is downhill. That doesn't show that the step occurs, and the product may have lower forms.", "series": ["Core levels after a step on several surfaces: Ta(NtBu)(NEt₂)₃ binds at X–H and loses NEt₂ as HNEt₂, changing the surface", "Core levels after a step on hydroxylated hexagonal La₂O₃(0001), with 10.0 OH per nm²: Ta(NtBu)(NEt₂)₃ loses one NEt₂ after another, the first as it arrives from the gas, changing the number of ligands already lost"], "slab": "The slab was cut from the bulk crystal, with 2 layers of five planes, of which the lowest is held. Water was split on it, at places that were sought with the learned potential PET-MAD and ranked in r²SCAN+rVV10. Its top layer is an oxyhydroxide, with one OH in twelve buried. Its back is bare and relaxed. Here its cell has 60 O, 36 La, 40 H, Ta, 12 C and 3 N in all, on 1.20 nm², which makes 0.83 of the added species per nm². The ending has many forms. This is the lowest that a search found in this cell, and an adsorbate may bring about a lower one. The clean face is metastable, as a rearranged form of a slab of 108 atoms lies about 0.2 eV lower in r²SCAN+rVV10.", "definition": "A binding energy is the energy that takes one electron out of that atom's core shell, with the other electrons relaxed and the nuclei held, as in the main line of an X-ray photoelectron spectrum (XPS). It counts from the clean face's vacuum level, with the substrate's own lines held where they are on the clean face, as spectra are aligned in practice. A measured spectrum counts from the sample's Fermi level, and so lies several eV lower, so it's the distances between the lines here, the substrate's included, that compare with one. A shift is this line less the other, so that a positive one is a higher binding energy. Its initial-state part is the change in the depth of the shell's Kohn–Sham level without a hole, and its final-state part is the rest, which is negative where the hole is better screened. Satellites, multiplets and vibrations are left out.", "method": "Plane-wave PAW DFT in VASP 6.6.1, in r²SCAN, HSE06 and PBEsol, all on that one structure, with a cutoff of 450 eV, real-space projectors, Gaussian smearing of 0.05 eV, the Γ point, and the Coulomb kernel cut off across the vacuum. The PAW files are O, La, H, Ta_pv, C and N_GW. Each energy is the difference of two self-consistent total energies, with and without the hole (ΔSCF). The hole is spherical and has no spin, and the rest of the core is frozen. The runs have no spin. The electron leaves the slab. Our own classical correction turns the thin slab, with a hole in every cell, into a thick solid with one hole. It treats the hole as a charge in a layered dielectric (after Komsa and Pasquarello, Phys. Rev. Lett. 110, 095505, 2013), whose permittivity is the slab's own answer to a field in r²SCAN. With a hole the bands' fillings are held, with few or no empty bands, so VASP's warnings of too few bands and of their order are expected. The energy is minimised until a step gains under 3 meV, or for at most 16 steps (twice, if those still gain over 30), in PBEsol from the ground state's orbitals, and then in each other functional from the last one's. That aims at the state which grows out of the ground state, though where the hole pulls an empty level down, electrons can drift into it. Charges are Bader's, from critic2, and count the hole's own. They're only a rough guide to a shift, since a hole makes its atom's basin swell, and the border between two atoms of one element moves easily. So a species' gain of Bader electrons overstates what the hole draws from the slab, most of all where its atom is bonded to the surface. A bond here is a distance within about 0.4 Å of the sum of two covalent radii.", "scale": "The calculation gives only differences, so each functional is made to match one measured line of each element, which no shift depends on: Ta 4f7/2 at 21.6 eV from the Fermi level in tantalum (as given by the X-Ray Data Booklet), with HSE06 made to match r²SCAN on TaCl5 gas instead; N 1s at 405.52 eV in NH3 gas (as given by Jana and Herbert, 2023); C 1s at 290.84 eV in CH4 gas (as given by Wang and Chong, 2025); O 1s at 539.9 eV in H2O gas (as given by Ozaki et al., 2016). ", "known_errors": "Our lab check was on OH, water and small molecules on oxides, half of them on TiO₂. r²SCAN missed 14 measured shifts between two lines of one element in one sample by 0.30 eV on average, or 11% of their mean size (HSE06 by 0.31 eV and PBEsol by 0.29 eV), and by 1.1 at most, and had the right sign in 14 of the 14 of 0.2 eV or more. It missed 4 distances between lines of unlike elements by 0.34 eV on average, or 0.16% (HSE06 by 0.26 eV and PBEsol by 0.53 eV), and by 0.5 at most. That met our own marks. It had no case like this one, with such a species on this sort of substrate, so these values' errors may be larger. A transition metal's own line in a compound is less sure: r²SCAN missed 6 measured shifts of Ti, Cr, Fe and Co between gases by 0.45 eV on average, or 18% (HSE06 by 0.30 eV). The scale of Ta is set in a metallic crystal, and carries over to other materials less well. On such scales r²SCAN's binding energies of gases were off from measurements by -0.1 to +0.1 eV for Sn, -1.2 to -0.3 eV for Ti, -1.1 to -0.3 eV for Cr, +0.3 to +0.4 eV for Fe and +0.2 to +0.9 eV for Co (at most 0.3%), and no other element was tested. A distance between such a line and another element's has that error too, and shifts between like compounds should be surer. On the molecules by which we chose the PAW files, r²SCAN's shifts differed on average from those of all-electron PySCF, whose whole core relaxes, by 0.19 eV for Ta (6%; 3 molecules; 0.07 eV in the final-state part alone), 0.04 eV for N (1%; 8 molecules; 0.02 eV in the final-state part alone), 0.05 eV for C (1%; 10 molecules; 0.03 eV in the final-state part alone) and 0.03 eV for O (2%; 8 molecules; 0.05 eV in the final-state part alone). In tests on a few insulators and semiconductors, a line moved by 0.03 eV on average and 0.16 at most with the holes twice as far apart, at the same coverage (21 holes, in PBEsol); by 0.03 eV on average and 0.10 at most with a thicker slab (9 holes, in PBEsol); by 0.01 eV on average and 0.08 at most with a finer k-mesh (15 holes, in PBEsol); by 0.03 eV on average and 0.13 at most with a cutoff of 600 eV and exact projectors (9 holes, in r²SCAN). Between our thin slabs of one compound, the distance of the substrate's own lines from each other varies by up to about 0.4 eV (0.7 in SrTiO₃). No shift of a surface species from a free molecule was checked against measurements, and such a one also has the error of the face's vacuum level. The lines are for this coverage, and include the field of the species in the other cells. In three PBEsol tests outside metals, a quarter of the coverage moved a line by 0.14 to 0.37 eV, or 14 to 27% of the species' change to the vacuum level. A line also depends on its structure: bonds 0.02 Å shorter moved one molecule's Hf 4f by 0.22 eV.", "not_calculated": "La's line, which charge transfer splits in two.", "substrate": {"about": "Its own lines are of a hole on one atom near the clean slab's middle, which is only 6 Å under its outermost atoms, moved by their initial-state shifts to the mean of that element's atoms there.", "doubt": "The energy of the hole in O was slow to settle, so such a line, and the shifts from it, are less sure.", "binding_energy_eV": {"O 1s": {"r²SCAN": 532.08, "HSE06": 532.0, "PBEsol": 532.34}}, "standard_deviation_of_those_atoms'_levels_in_r²SCAN_eV": {"O": 0.11}, "electronic_permittivity_in_the_slab's_middle_in_r²SCAN": 4.2, "change_of_the_vacuum_level_from_the_clean_face's_in_r²SCAN_eV": 0.61}, "lines": [{"line": "Ta 4f7/2", "atom": "Ta1", "which_is": "Ta in C12H29N3Ta, bonded to 3 N, and to 2 O of the surface", "atoms_like_it_with_itself": 1, "bond_lengths_ang": {"N": [1.81, 2.04, 2.09], "surface O": [1.92, 2.23]}, "height_over_the_clean_face's_outermost_heavy_atom_ang": 1.5, "doubt": "Its energy was slow to settle, as La₂O₃'s is without a hole too, and so is a little less sure.", "binding_energy_eV": {"r²SCAN": 27.76, "HSE06": 27.66, "PBEsol": 27.31}, "shifts": [{"from": "free Ta(NtBu)(NEt2)3's Ta bonded to 4 N", "eV": {"r²SCAN": -1.07, "HSE06": -1.06, "PBEsol": -1.14}, "initial-state_part_in_r²SCAN_eV": -0.3, "final-state_part_in_r²SCAN_eV": -0.77}], "in_r²SCAN": {"bader_charge_without_and_with_the_hole_e": [2.56, 2.35], "species'_gain_of_bader_electrons_with_the_hole": 0.34, "correction_for_the_hole's_images_already_included_eV": 3.47}}, {"line": "N 1s", "atom": "N2", "which_is": "N in C12H29N3Ta, bonded to 2 C and Ta", "atoms_like_it_with_itself": 2, "bond_lengths_ang": {"C": [1.45, 1.46], "Ta": [2.04]}, "height_over_the_clean_face's_outermost_heavy_atom_ang": 2.6, "doubt": "Its energy was slow to settle, as La₂O₃'s is without a hole too, and so is a little less sure.", "binding_energy_eV": {"r²SCAN": 401.24, "HSE06": 401.27, "PBEsol": 401.4}, "shifts": [{"from": "free Ta(NtBu)(NEt2)3's N bonded to 2 C and Ta", "eV": {"r²SCAN": -1.58, "HSE06": -1.58, "PBEsol": -1.59}, "initial-state_part_in_r²SCAN_eV": -0.77, "final-state_part_in_r²SCAN_eV": -0.81}], "in_r²SCAN": {"bader_charge_without_and_with_the_hole_e": [-1.25, -1.18], "species'_gain_of_bader_electrons_with_the_hole": 0.17, "range_of_the_like_atoms'_initial-state_shifts_from_this_one_eV": [0.0, 0.05], "correction_for_the_hole's_images_already_included_eV": 3.52}}, {"line": "C 1s", "atom": "C3", "which_is": "C in C12H29N3Ta, bonded to 2 H, N and C", "atoms_like_it_with_itself": 1, "bond_lengths_ang": {"H": [1.09, 1.1], "N": [1.46], "C": [1.53]}, "height_over_the_clean_face's_outermost_heavy_atom_ang": 4.0, "doubt": "Its energy was slow to settle, as La₂O₃'s is without a hole too, and so is a little less sure.", "binding_energy_eV": {"r²SCAN": 289.1, "HSE06": 289.14, "PBEsol": 289.1}, "shifts": [{"from": "free Ta(NtBu)(NEt2)3's C bonded to 2 H, N and C (the mean of 6 such atoms, at 290.82 eV in r²SCAN, which lie from 290.63 to 291.03)", "eV": {"r²SCAN": -1.72, "HSE06": -1.72, "PBEsol": -1.74}, "initial-state_part_in_r²SCAN_eV": -0.96, "final-state_part_in_r²SCAN_eV": -0.76}], "in_r²SCAN": {"bader_charge_without_and_with_the_hole_e": [0.4, -0.74], "species'_gain_of_bader_electrons_with_the_hole": 0.15, "correction_for_the_hole's_images_already_included_eV": 3.66}}, {"line": "C 1s", "atom": "C4", "which_is": "C in C12H29N3Ta, bonded to 2 H, N and C", "atoms_like_it_with_itself": 3, "bond_lengths_ang": {"H": [1.09, 1.1], "N": [1.46], "C": [1.53]}, "height_over_the_clean_face's_outermost_heavy_atom_ang": 2.4, "doubt": "Its energy was slow to settle, as La₂O₃'s is without a hole too, and so is a little less sure.", "binding_energy_eV": {"r²SCAN": 289.43, "HSE06": 289.48, "PBEsol": 289.4}, "shifts": [{"from": "free Ta(NtBu)(NEt2)3's C bonded to 2 H, N and C (the mean of 6 such atoms, at 290.82 eV in r²SCAN, which lie from 290.63 to 291.03)", "eV": {"r²SCAN": -1.39, "HSE06": -1.38, "PBEsol": -1.44}, "initial-state_part_in_r²SCAN_eV": -0.49, "final-state_part_in_r²SCAN_eV": -0.9}], "in_r²SCAN": {"bader_charge_without_and_with_the_hole_e": [0.4, -0.73], "species'_gain_of_bader_electrons_with_the_hole": 0.12, "range_of_the_like_atoms'_initial-state_shifts_from_this_one_eV": [0.0, 0.09], "correction_for_the_hole's_images_already_included_eV": 3.48}}, {"line": "N 1s", "atom": "N5", "which_is": "N in C12H29N3Ta, bonded to C and Ta", "atoms_like_it_with_itself": 1, "bond_lengths_ang": {"C": [1.43], "Ta": [1.81]}, "hydrogen_bonds": ["accepted from O, 2.25 Å from the H"], "height_over_the_clean_face's_outermost_heavy_atom_ang": 2.5, "doubt": "Its energy was slow to settle, as La₂O₃'s is without a hole too, and so is a little less sure.", "binding_energy_eV": {"r²SCAN": 399.69, "HSE06": 399.74, "PBEsol": 399.91}, "shifts": [{"from": "free Ta(NtBu)(NEt2)3's N bonded to C and Ta", "eV": {"r²SCAN": -1.87, "HSE06": -1.88, "PBEsol": -1.88}, "initial-state_part_in_r²SCAN_eV": -0.98, "final-state_part_in_r²SCAN_eV": -0.89}], "in_r²SCAN": {"bader_charge_without_and_with_the_hole_e": [-1.34, -1.19], "species'_gain_of_bader_electrons_with_the_hole": 0.22, "correction_for_the_hole's_images_already_included_eV": 3.47}}, {"line": "C 1s", "atom": "C6", "which_is": "C in C12H29N3Ta, bonded to N and 3 C", "atoms_like_it_with_itself": 1, "bond_lengths_ang": {"N": [1.43], "C": [1.54, 1.54, 1.54]}, "height_over_the_clean_face's_outermost_heavy_atom_ang": 3.2, "doubt": "Its energy was slow to settle, as La₂O₃'s is without a hole too, and so is a little less sure.", "binding_energy_eV": {"r²SCAN": 289.4, "HSE06": 289.48, "PBEsol": 289.49}, "shifts": [{"from": "free Ta(NtBu)(NEt2)3's C bonded to N and 3 C", "eV": {"r²SCAN": -1.41, "HSE06": -1.4, "PBEsol": -1.45}, "initial-state_part_in_r²SCAN_eV": -0.62, "final-state_part_in_r²SCAN_eV": -0.79}], "in_r²SCAN": {"bader_charge_without_and_with_the_hole_e": [0.52, -0.61], "species'_gain_of_bader_electrons_with_the_hole": 0.15, "correction_for_the_hole's_images_already_included_eV": 3.58}}, {"line": "C 1s", "atom": "C7", "which_is": "C in C12H29N3Ta, bonded to 3 H and C", "atoms_like_it_with_itself": 7, "bond_lengths_ang": {"H": [1.09, 1.09, 1.1], "C": [1.54]}, "height_over_the_clean_face's_outermost_heavy_atom_ang": 2.5, "doubt": "Its energy was slow to settle, as La₂O₃'s is without a hole too, and so is a little less sure.", "binding_energy_eV": {"r²SCAN": 288.3, "HSE06": 288.35, "PBEsol": 288.3}, "shifts": [{"from": "free Ta(NtBu)(NEt2)3's C bonded to 3 H and C (the mean of 3 such atoms, at 289.68 eV in r²SCAN)", "eV": {"r²SCAN": -1.38, "HSE06": -1.36, "PBEsol": -1.44}, "initial-state_part_in_r²SCAN_eV": -0.45, "final-state_part_in_r²SCAN_eV": -0.93}], "in_r²SCAN": {"bader_charge_without_and_with_the_hole_e": [-0.03, -1.1], "species'_gain_of_bader_electrons_with_the_hole": 0.11, "range_of_the_like_atoms'_initial-state_shifts_from_this_one_eV": [-0.17, 0.44], "correction_for_the_hole's_images_already_included_eV": 3.5}}, {"line": "O 1s", "atom": "O8", "which_is": "surface O bonded to H and 2 La, and to Ta of the species", "atoms_like_it_with_itself": 1, "bond_lengths_ang": {"H": [0.96], "La": [2.54, 2.58], "species Ta": [2.23]}, "hydrogen_bonds": ["donated to O, 2.29 Å from the H"], "height_over_the_clean_face's_outermost_heavy_atom_ang": 0.0, "doubt": "Its energy was slow to settle, as La₂O₃'s is without a hole too, and so is a little less sure.", "binding_energy_eV": {"r²SCAN": 534.54, "HSE06": 534.53, "PBEsol": 534.54}, "shifts": [{"from": "the substrate's own line", "eV": {"r²SCAN": 2.45, "HSE06": 2.52, "PBEsol": 2.2}, "initial-state_part_in_r²SCAN_eV": 1.34, "final-state_part_in_r²SCAN_eV": 1.11}], "in_r²SCAN": {"bader_charge_without_and_with_the_hole_e": [-1.34, -0.86], "correction_for_the_hole's_images_already_included_eV": 3.29}}, {"line": "O 1s", "atom": "O9", "which_is": "surface O bonded to 2 La, and to Ta of the species", "atoms_like_it_with_itself": 1, "bond_lengths_ang": {"La": [2.47, 2.54], "species Ta": [1.92]}, "height_over_the_clean_face's_outermost_heavy_atom_ang": -0.1, "doubt": "Its energy was slow to settle, as La₂O₃'s is without a hole too, and so is a little less sure.", "binding_energy_eV": {"r²SCAN": 532.77, "HSE06": 532.72, "PBEsol": 532.93}, "shifts": [{"from": "the substrate's own line", "eV": {"r²SCAN": 0.69, "HSE06": 0.72, "PBEsol": 0.59}, "initial-state_part_in_r²SCAN_eV": 0.52, "final-state_part_in_r²SCAN_eV": 0.17}], "in_r²SCAN": {"bader_charge_without_and_with_the_hole_e": [-1.28, -0.79], "correction_for_the_hole's_images_already_included_eV": 3.31}}], "agreement_of_the_functionals": {"shifts_whose_sign_they_agree_on": 9, "shifts_whose_sign_they_disagree_on": 0, "their_mean_span": "0.08 eV, or 6% of the shifts' mean size"}, "clean_face's_top_atoms'_binding_energies_in_r²SCAN_eV": ["O bonded to H and 2 La, 0.0 Å deep: 534.17", "O bonded to H and 3 La, 0.3 Å deep: 534.66", "O bonded to 4 La, 2.4 Å deep: 532.16", "O bonded to 6 La, 3.3 Å deep: 531.82", "O bonded to 5 La, 3.2 Å deep: 531.90"], "structure": {"about": "In Å, with z along the outward normal. The atoms with lines are numbered, and the rest of the species and the slab's nearest atoms follow.", "cell_ang": [[11.786, 0.0, 0.0], [-5.893, 10.207, 0.0], [0.0, 0.0, 28.0]], "atoms": ["Ta1 0.00 0.00 0.00", "N2 1.67 0.46 1.07", "C3 1.84 0.13 2.48", "C4 -0.40 2.99 0.82", "N5 -0.56 -1.45 0.94", "C6 -0.98 -2.64 1.62", "C7 -2.26 -3.20 0.97", "O8 -1.63 -0.22 -1.51", "O9 0.96 -0.10 -1.65", "C 0.13 -3.70 1.57", "C -1.30 -2.31 3.08", "H 0.36 -3.97 0.54", "H -0.18 -4.61 2.11", "H 1.03 -3.31 2.04", "H -2.64 -4.06 1.53", "H -2.07 -3.52 -0.06", "H -3.03 -2.43 0.96", "H -2.11 -1.58 3.14", "H -0.43 -1.90 3.59", "H -1.62 -3.21 3.62", "C -0.89 4.23 0.07", "N -1.07 1.74 0.45", "C -2.43 1.67 0.97", "C -2.53 1.56 2.49", "H -0.39 5.13 0.45", "H -1.97 4.38 0.19", "H -0.66 4.15 -1.00", "H -0.47 3.18 1.90", "H 0.67 2.88 0.63", "H -3.03 2.53 0.64", "H -2.92 0.79 0.54", "H -2.17 2.46 2.99", "H -3.57 1.40 2.79", "H -1.93 0.71 2.84", "C 1.68 1.32 3.43", "C 2.74 1.30 0.55", "C 4.16 0.81 0.79", "H 1.82 1.00 4.46", "H 0.68 1.74 3.33", "H 2.40 2.11 3.22", "H 1.10 -0.63 2.72", "H 2.83 -0.33 2.65", "H 2.57 1.38 -0.53", "H 2.68 2.34 0.94", "H 4.87 1.38 0.18", "H 4.46 0.93 1.84", "H 4.27 -0.25 0.54", "H -2.49 0.12 -1.24", "H -0.42 -2.62 -0.98", "H 3.53 -0.64 -1.42", "H 1.16 2.67 -1.47", "H 1.65 -6.67 -0.81", "H -1.95 2.33 -1.46", "H -4.22 -3.38 -0.86", "H 3.36 3.86 -0.77", "La 1.64 -1.95 -3.14", "O -0.41 -3.04 -1.85", "La -0.44 1.04 -3.43", "La -2.44 -1.95 -3.19", "O -2.18 2.47 -2.39", "O 1.07 2.74 -2.43", "H 3.44 -3.28 -0.87", "La 3.31 1.70 -3.27", "O -4.33 -3.27 -1.81", "O 3.82 -0.51 -2.32", "O -4.48 -0.52 -2.16", "O 3.51 3.91 -1.72", "La 3.25 -5.38 -3.17", "H -4.53 -1.07 -1.37", "O 1.35 -6.42 -1.70", "O -0.40 -1.29 -4.12"]}, "run_times": ["the ground state of a slab in VASP, in PBEsol and then r²SCAN and then HSE06, with its answer to a field (152 atoms): 6,088 s on 16 vCPUs (AMD EPYC).", "a core hole of a slab in VASP, in PBEsol and then r²SCAN and then HSE06, 9 runs (152 atoms): 2,869 to 4,613 s each on 16 vCPUs (AMD EPYC, Intel Xeon)."]}